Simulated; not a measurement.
{"material": "amorphous Si₅₂Ge₄₈ oxide", "family": "silicate glasses and oxynitrides", "design": {"base": "Si", "second": "Ge", "second_percent": 48, "third": null, "third_percent": 0, "fourth": null, "fourth_percent": 0, "nitrogen": 0}, "nominal_atomic_percent": {"Ge": 16.0, "O": 66.67, "Si": 17.33}, "method": "One cell of this glass, which learned potentials quenched from the melt and DFT then relaxed. One cell's values scatter about the glass's. Springs kept the hot anions from pairing. So fast a quench leaves more disorder than a real glass has, and the composition may really crystallise or unmix. VASP then calculated the cells in r²SCAN+rVV10 at one k-point, without spin. A cell counts as relaxed if no force is over 0.15 eV/Å. A learned potential proposes how the ions follow a strain or a field, and directions in which it slides are pinned. That can leave one cell's modulus a fifth too high. The moduli are Voigt's averages, an upper bound. Neighbours are counted within 1.32 times the cation's usual distance to its three nearest anions, and their means are over the cations. The mean bond length averages each kind of bond's median. The formation energy is from the elements' crystals and molecules, whose runs had their own cutoff and k-meshes, with no correction. The electrons' responses are plain r²SCAN's. The spectrum is of independent electrons on a finer mesh, with the empty bands raised by HSE06's shift. Tauc's line is fitted where α is 30,000 to 200,000 per cm, and no gap is given where it ends well below the cells' lowest transitions. The index is at 633 nm, from ε∞ in a finite field, with that spectrum's dispersion.", "check_against_measurements": {"summary": "Against measurements on dense films and bulk glasses of oxides and oxynitrides, this method's mean error, and its root-mean-square error in a change, were: density 1% low and 5% (45 cases); Young's modulus 18% low and 21% (29 cases); index 1% high and 3% (34 cases); dielectric constant κ 3% low and 37% (76 cases); Tauc gap 13% low and 23% (31 cases, and 1 with no value). Over amorphous materials of all sorts, they were 1% high and 2% for 50 bond lengths, and 1% high and 13% for 53 coordination numbers. No formation energy or thermal conductivity was compared.", "properties": {"density": {"bar": "met", "least_change_taken_as_resolved": "12%"}, "Young's modulus": {"bar": "missed, with an error in a change of 21% (23% among films), against a bar of 11% and 64% for predicting no change", "least_change_taken_as_resolved": "26%"}, "refractive index": {"bar": "missed, with an error in a change of 4.1% among films, against a bar of 3.5% and 19% for predicting no change", "least_change_taken_as_resolved": "7%"}, "dielectric constant κ": {"bar": "missed, with an error in a change of 37% (45% among films), against a bar of 15% and 90% for predicting no change", "least_change_taken_as_resolved": "45%"}, "Tauc gap": {"bar": "missed, with an error in a change of 23%, against a bar of 9% and 39% for predicting no change", "least_change_taken_as_resolved": "26%"}, "mean bond length": {"bar": "missed, with an error in a change of 2.7% among films, against a bar of 2% and 22% for predicting no change", "least_change_taken_as_resolved": "4%"}, "mean coordination number": {"bar": "missed, with an error in a change of 13% (15% among films), against a bar of 10% and 69% for predicting no change", "least_change_taken_as_resolved": "17%"}}}, "atoms_in_the_cell": {"Ge": 16, "O": 68, "Si": 18}, "density_g_per_cm3": 2.744, "youngs_modulus_gpa": 37.788, "mean_coordination": 4.029, "mean_bond_length_angstrom": 1.68, "formation_energy_ev_per_atom": -2.36, "bulk_modulus_gpa": 14.835, "shear_modulus_gpa": 17.568, "failures": [], "structure_from_the_learned_potential": {"cubic_cell_side_angstrom": 11.997, "positions_angstrom": {"Ge": [[9.196, 8.879, 5.49], [1.121, 10.568, 0.183], [5.248, 7.921, 6.906], [0.876, 3.495, 11.987], [0.671, 3.205, 4.222], [10.075, 1.85, 3.176], [3.203, 2.269, 7.827], [10.569, 1.906, 11.916], [3.503, 9.456, 4.978], [9.1, 11.367, 5.005], [1.472, 4.73, 6.773], [7.539, 2.525, 11.533], [3.704, 10.488, 1.802], [10.423, 11.29, 9.423], [8.558, 11.572, 11.29], [1.367, 11.765, 9.078]], "O": [[3.319, 6.892, 0.153], [3.542, 1.55, 6.288], [0.68, 3.418, 5.952], [11.987, 4.638, 3.504], [8.619, 8.181, 9.644], [2.028, 8.666, 5.416], [4.954, 11.677, 1.74], [1.209, 11.647, 10.811], [8.903, 2.615, 2.058], [5.009, 8.638, 5.339], [7.109, 1.618, 8.144], [7.013, 2.311, 5.605], [7.957, 9.987, 4.851], [11.717, 1.818, 3.867], [9.393, 2.915, 4.589], [7.13, 3.9, 3.548], [0.544, 5.44, 8.075], [6.618, 3.129, 10.23], [4.56, 0.586, 4.12], [7.829, 4.762, 5.931], [4.265, 2.231, 2.092], [10.927, 1.359, 1.494], [6.646, 1.437, 2.707], [10.266, 8.912, 2.316], [2.324, 3.097, 3.635], [8.649, 11.166, 9.537], [8.54, 0.289, 6.395], [10.235, 0.304, 11.006], [11.962, 2.44, 10.963], [11.463, 10.458, 0.637], [8.843, 10.303, 0.444], [1.452, 7.847, 8.871], [2.243, 10.361, 8.516], [9.406, 0.247, 3.562], [1.203, 6.132, 1.612], [6.792, 3.345, 0.874], [10.939, 9.657, 9.68], [9.0, 8.249, 7.081], [5.827, 0.13, 6.393], [3.579, 8.67, 10.153], [3.356, 4.649, 1.647], [10.266, 8.209, 11.712], [4.605, 2.193, 8.85], [5.639, 6.256, 6.56], [11.537, 4.248, 0.898], [1.996, 1.319, 8.658], [2.822, 3.96, 7.589], [9.495, 7.546, 4.413], [10.379, 10.223, 5.531], [1.894, 4.796, 11.427], [10.984, 7.12, 9.279], [7.376, 0.738, 11.723], [6.144, 4.081, 7.862], [3.508, 9.585, 3.255], [3.707, 8.265, 7.631], [7.734, 6.185, 8.146], [11.948, 7.628, 6.728], [1.634, 8.921, 11.876], [0.069, 7.652, 4.05], [9.233, 2.827, 11.249], [3.487, 10.966, 5.845], [1.857, 2.553, 1.081], [1.724, 6.047, 5.612], [11.676, 11.965, 8.464], [6.514, 8.529, 7.961], [4.176, 9.349, 0.577], [10.625, 6.383, 2.243], [2.154, 11.233, 1.414]], "Si": [[6.851, 5.305, 7.103], [3.183, 8.434, 11.694], [10.224, 9.44, 0.795], [10.633, 7.635, 3.264], [2.734, 8.818, 8.783], [7.95, 7.789, 8.215], [4.378, 0.309, 5.684], [7.138, 1.065, 6.618], [7.336, 2.864, 2.33], [0.939, 7.486, 5.419], [11.842, 5.345, 2.067], [7.925, 3.486, 4.927], [0.22, 7.024, 8.23], [5.107, 0.992, 2.677], [10.179, 8.259, 10.09], [2.953, 3.14, 2.139], [6.119, 2.752, 8.756], [2.48, 5.654, 0.719]]}}, "structure_relaxed_by_dft": {"cubic_cell_side_angstrom": 11.858, "positions_angstrom": {"Ge": [[9.04, 8.702, 5.474], [1.067, 10.486, 0.135], [5.125, 7.807, 6.761], [0.939, 3.409, 11.823], [0.749, 3.147, 4.177], [10.064, 1.78, 3.124], [3.182, 2.262, 7.748], [10.477, 1.867, 11.739], [3.381, 9.418, 4.89], [9.06, 11.2, 5.017], [1.447, 4.682, 6.737], [7.484, 2.618, 11.386], [3.676, 10.444, 1.719], [10.193, 11.154, 9.22], [8.376, 11.467, 11.132], [1.254, 11.596, 8.836]], "O": [[3.32, 6.835, 0.083], [3.659, 1.636, 6.204], [0.72, 3.334, 5.911], [0.039, 4.565, 3.448], [8.397, 8.1, 9.62], [1.902, 8.645, 5.347], [4.989, 11.568, 1.684], [1.061, 11.484, 10.564], [8.948, 2.677, 2.038], [4.889, 8.579, 5.217], [7.057, 1.618, 8.148], [7.053, 2.206, 5.577], [7.847, 9.872, 4.85], [11.72, 1.727, 3.779], [9.425, 2.839, 4.578], [7.162, 3.88, 3.586], [0.446, 5.327, 8.012], [6.542, 3.273, 10.113], [4.676, 0.562, 4.084], [7.861, 4.657, 5.985], [4.352, 2.257, 2.088], [10.821, 1.232, 1.433], [6.73, 1.444, 2.647], [10.037, 8.807, 2.348], [2.418, 3.092, 3.641], [8.415, 11.019, 9.385], [8.551, 0.219, 6.472], [10.061, 0.304, 10.797], [0.042, 2.348, 10.792], [11.304, 10.347, 0.692], [8.672, 10.229, 0.459], [1.352, 7.718, 8.838], [2.142, 10.196, 8.278], [9.356, 0.203, 3.561], [1.176, 6.08, 1.526], [6.806, 3.442, 0.901], [10.723, 9.535, 9.557], [8.81, 8.074, 7.062], [5.828, 0.068, 6.407], [3.535, 8.637, 9.965], [3.367, 4.647, 1.628], [10.101, 8.115, 11.635], [4.523, 2.131, 8.859], [5.637, 6.189, 6.34], [11.43, 4.137, 0.856], [1.913, 1.282, 8.432], [2.816, 3.965, 7.571], [9.288, 7.358, 4.393], [10.292, 9.992, 5.522], [1.935, 4.718, 11.24], [10.736, 6.984, 9.216], [7.246, 0.836, 11.56], [5.943, 3.988, 7.682], [3.317, 9.577, 3.17], [3.549, 8.006, 7.476], [7.5, 6.079, 8.178], [11.727, 7.53, 6.681], [1.618, 8.84, 11.737], [11.854, 7.528, 4.008], [9.184, 2.856, 11.069], [3.432, 10.909, 5.79], [1.916, 2.512, 1.1], [1.697, 6.005, 5.581], [11.434, 11.791, 8.203], [6.32, 8.439, 7.889], [4.177, 9.271, 0.538], [10.449, 6.259, 2.195], [2.176, 11.243, 1.25]], "Si": [[6.751, 5.213, 7.025], [3.169, 8.379, 11.511], [10.039, 9.362, 0.834], [10.419, 7.497, 3.235], [2.634, 8.674, 8.625], [7.735, 7.683, 8.202], [4.417, 0.326, 5.642], [7.138, 1.003, 6.646], [7.379, 2.905, 2.323], [0.865, 7.418, 5.377], [11.702, 5.261, 2.008], [7.963, 3.408, 4.944], [0.118, 6.907, 8.18], [5.191, 1.0, 2.638], [9.97, 8.152, 10.021], [3.018, 3.134, 2.134], [6.015, 2.743, 8.694], [2.482, 5.609, 0.664]]}}, "run_times": ["melt and quench on the learned potential PET-MAD-S 1.6 (with VASP's single points, to correct its pressure), 6 runs (99 to 102 atoms): 4,072 to 9,634 s each on 4 vCPUs (AMD EPYC, Intel Xeon).", "r²SCAN+rVV10 relaxation in VASP, 6 runs (99 to 102 atoms): 577 to 1,751 s each on 16 vCPUs (AMD EPYC, Intel Xeon).", "r²SCAN response to a field in VASP, 4 runs (99 to 102 atoms): 1,279 to 3,239 s each on 16 vCPUs (AMD EPYC, Intel Xeon).", "r²SCAN response to a field in VASP (again, by damped steps, as the Born charges had missed their sum rule), 3 runs (99 atoms): 2,596 to 4,060 s each on 16 vCPUs (AMD EPYC).", "r²SCAN+rVV10 force constants in VASP, 4 runs (99 to 102 atoms): 1,189 to 2,217 s each on 16 vCPUs (AMD EPYC, Intel Xeon).", "r²SCAN+rVV10 elastic constants in VASP, 6 runs (99 to 102 atoms): 1,390 to 2,364 s each on 16 vCPUs (AMD EPYC, Intel Xeon).", "HSE06 levels in VASP, 4 runs (99 to 102 atoms): 240 to 327 s each on 16 vCPUs (AMD EPYC, Intel Xeon).", "r²SCAN optical spectrum in VASP, 4 runs (99 to 102 atoms): 701 to 1,272 s each on 16 vCPUs (AMD EPYC)."]}